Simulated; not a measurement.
{"formula": "Pd8BiSb2", "space_group": "P-1", "property": "orbital make-up of the electronic states", "method": {"name": "r²SCAN, with Löwdin's projections of the states", "program": "our DFT code", "known_error": "In our tests on 61 crystals, our DFT code and VASP agreed within 0.05 eV on a centre and 1 point on a share nine times in ten, but another choice of orbitals often changes a share by 10 to 60% of itself, and typically moves a centre by 0.1 eV, or by 0.3 for an early metal's d and 0.7 for a metal's p."}, "notes": ["Our DFT code projects the states on free atoms' orbitals, made orthogonal by Löwdin's method, and our own script averages over energy, so counts and shares are approximate.", "A shell's centre is the mean energy of the middle 80% of its filled states, over all its element's atoms, and its marks are the means around their 10% and 90% points. Its count includes its share of the bonds, so a formally empty shell has one too.", "Energies are from the Fermi level, and states are counted down to −12 eV, or −17 for Bi 6s, Bi 6p, Sb 5s and Sb 5p. A shell may have gaps between its marks, so its centre is a mean and needn't be a level. Weight in a distant band can pull a mark far out, and the centre too.", "Densities of states are of both spins, and are converged to about 5%, except beside narrow peaks and in dips. Those at the Fermi level are averaged over about 0.1 eV, so beside a steep edge they take in its tail.", "The rest of the states lies in shells that aren't named, such as most elements' outer s, or in no orbital, as between the atoms. Most metals' empty p shells aren't projected on, so their neighbours' counts and shares take in part of that weight.", "These states are calculated without spin–orbit coupling, which would split Bi 6p and Sb 5p."], "structure": {"cell": {"a": 4.892, "b": 5.773, "c": 7.613, "alpha": 108.57, "beta": 105.94, "gamma": 96.57}, "sites": [["Pd", "2i", 0.1951, 0.9465, 0.3799], ["Pd", "2i", 0.2026, 0.4519, 0.3549], ["Pd", "2i", 0.2722, 0.6272, 0.026], ["Pd", "2i", 0.372, 0.8723, 0.7606], ["Bi", "1a", 0, 0, 0], ["Sb", "2i", 0.2981, 0.3574, 0.6813]], "relaxed_in": "r²SCAN", "starting_structure": "a calculated one from the Alexandria database"}, "values": {"filled_shells": {"Pd 4d": {"electrons_per_atom": 9.4, "centre_eV": -2.89, "lower_mark_eV": -4.9, "upper_mark_eV": -1.3}, "Bi 6s": {"electrons_per_atom": 1.7, "centre_eV": -11.33, "lower_mark_eV": -12.2, "upper_mark_eV": -3.7}, "Bi 6p": {"electrons_per_atom": 3.1, "centre_eV": -3.93, "lower_mark_eV": -5.9, "upper_mark_eV": -0.7}, "Sb 5s": {"electrons_per_atom": 1.5, "centre_eV": -10.45, "lower_mark_eV": -11.2, "upper_mark_eV": -3.8}, "Sb 5p": {"electrons_per_atom": 3.2, "centre_eV": -4.5, "lower_mark_eV": -6.2, "upper_mark_eV": -0.9}}, "states_at_the_fermi_level_per_eV_per_atom": 0.29, "mean_states_per_eV_per_atom_in_ranges_from_the_fermi_level": {"−1.5 to 0 eV": 0.83, "−0.3 to 0 eV": 0.31, "0 to 0.3 eV": 0.29, "0 to 1.5 eV": 0.34}, "shares_at_the_fermi_level_percent": {"Pd 4d": 50, "Sb 5p": 19, "Bi 6p": 13, "Sb 5s": 3, "Bi 6s": 1, "the rest": 14}, "states_at_the_fermi_level_per_eV_per_atom_of_its_element": {"Pd 4d": 0.2, "Bi 6s": 0.044, "Bi 6p": 0.41, "Sb 5s": 0.05, "Sb 5p": 0.29}}, "ground_state": {"method": "r²SCAN", "program": "our DFT code", "energy_above_hull_meV_per_atom": 11, "magnetic_order": "none"}, "notes_on_the_results": {"notes": ["Within 1.5 eV of the Fermi level the density of states, per eV and atom and averaged over about 0.1 eV, is highest (1.69) at −1.45 eV. Within 1.5 eV of the Fermi level it is lowest (0.28) at +0.05 eV."]}, "run_times": {"this_property": ["Our DFT code, r²SCAN single point with density of states (11 atoms, 280 k-points, 1,680-point k-mesh for the density of states): 1.9 min on 16 vCPUs (AMD EPYC)."]}}